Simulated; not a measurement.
{"formula": "K3TcO5", "space_group": "P3_121", "property": "relaxed structure and formation energy", "method": {"name": "r²SCAN", "program": "dft", "known_error": "On oxides and halides in our tests, it missed measured formation enthalpies by 0.07 eV per atom and volumes by 1% on average. Its competing phases and elements may have used any of our builds. Put on one zero, their energies agreed within 0.13 meV per atom in nine of ten, but about one magnetic run in fifty ended in another state."}, "notes": ["A learned potential took the relaxation's first steps, and DFT finished it. No distortion of lower symmetry was looked for, except any that an order of spins or orbitals brings, so the crystal may be unstable against one.", "The hull is built from a list of measured and predicted phases of these elements, in the same method. Most of those were relaxed by a learned potential and then loosely by DFT, which in a few left the potential's cell as it was.", "In our tests the cohesive energies of 22 transition metals missed by 0.4 eV per atom on average, and a compound carries its elements' errors in proportion.", "The density takes Tc's mass number as 98.", "A label such as K1 counts that element's sites, in the structure's order.", "The formation energy is relative to bcc K, hcp Tc and O₂ molecules.", "Our list of phases has no other structure of this formula, so none was compared.", "Technetium has no stable isotope, so this crystal is radioactive.", "The gap in r²SCAN is typically 20 to 30% too narrow, by our tests."], "values": {"formation_energy_eV_per_atom": -1.812, "energy_above_hull_meV_per_atom": 0, "cohesive_energy_eV_per_atom": 4.37, "band_gap_eV": 2.35, "gap_is_direct": false, "least_direct_gap_eV": 2.39, "density_g_per_cm3": 3.18, "volume_Å3_per_atom": 17.1, "magnetic_order": "none", "dimensions_of_bonding": 3, "is_polar": false, "nearest_neighbours_Å": {"Tc–O": 1.78, "K–O": 2.62}, "neighbours": {"K1": "6 O (2 at 2.62, 2 at 2.65 and 2 at 3.04 Å)", "K2": "9 O at 2.64 to 3.47 Å [1 more O at 3.92 Å]", "Tc": "5 O (3 at 1.78 and 2 at 1.84 Å) [TcO₅ trigonal bipyramid]", "O1": "1 Tc at 1.78 Å and 4 K (2 at 2.64 and 2 at 3.04 Å)", "O2": "1 Tc at 1.78 Å and 5 K (3 at 2.62 to 2.68 and 2 at 3.45 to 3.47 Å)", "O3": "1 Tc at 1.84 Å and 5 K at 2.65 to 3.16 Å"}, "shortest_distances_of_other_pairs_Å": {"K–Tc": 3.52, "K–K": 3.59}, "lowest_mixture_of_other_formulas": [{"formula": "K5TcO6", "space_group": "C2/m", "share_of_atoms": 0.667, "formation_energy_eV_per_atom": -1.678, "structure_is_from": "OQMD"}, {"formula": "KTcO4", "space_group": "I4_1/a", "share_of_atoms": 0.333, "formation_energy_eV_per_atom": -1.85, "structure_is_from": "the Materials Project"}], "energy_above_that_mixture_meV_per_atom": -77}, "structure": {"cell": {"a": 6.067, "c": 14.487}, "sites": [["K", "3a", 0.2798, 0, "1/3"], ["K", "6c", 0.0779, 0.3707, 0.917], ["Tc", "3b", 0.3827, 0, "5/6"], ["O", "3b", 0.6768, 0, "5/6"], ["O", "6c", 0.1591, 0.8466, 0.9243], ["O", "6c", 0.2281, 0.7012, 0.767]], "relaxed_in": "r²SCAN", "before_relaxation": {"source": "a guess, made by putting other elements into another crystal's structure, and relaxing or resizing it with learned potentials", "space_group": "P3_121", "cell": {"a": 6.086, "c": 14.577}, "sites": [["K", "3a", 0.2847, 0, "1/3"], ["K", "6c", 0.0722, 0.3678, 0.9172], ["Tc", "3b", 0.3736, 0, "5/6"], ["O", "3b", 0.6665, 0, "5/6"], ["O", "6c", 0.1505, 0.8441, 0.9239], ["O", "6c", 0.217, 0.7049, 0.7666]]}}, "notes_on_the_results": {"notes": ["The relaxed crystal is itself among the listed phases, one built by analogy.", "No moments survive from a start with parallel spins.", "The band gap is indirect, from A to M. The least direct gap lies at L."]}, "run_times": {"relaxation_and_ground_state": ["The learned potential PET-MAD, first guess at the structure, which DFT may not use (27 atoms): 11 s on 4 vCPUs (AMD EPYC).", "r²SCAN single point (27 atoms, 36 k-points, spin-polarised): 49 s on 4 vCPUs (Intel Xeon).", "r²SCAN single point (27 atoms, 108 k-points): 10 s on 16 vCPUs (Intel Xeon).", "r²SCAN relaxation (27 atoms, 36 k-points, 6 steps): 13 s on 16 vCPUs (Intel Xeon).", "r²SCAN single point with band energies, 2 runs (27 atoms, 36 k-points): 18 s (bands at 40 k-points) and 32 s (bands at 34 k-points) on 16 vCPUs (Intel Xeon).", "Together these used 23 vCPU-minutes."]}}